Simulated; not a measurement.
{"formula": "Ba3V4O13", "space_group": "C2/c", "property": "core-level binding energy in X-ray photoemission", "of": {"line": "Ba 3d5/2"}, "method": {"name": "HSE06 without the valence electrons' spin–orbit coupling, with a core electron taken out of one atom in a supercell of 40 atoms, and the valence electrons relaxed (ΔSCF)", "program": "dft", "known_error": "In our tests without moments, this calculation in HSE06 put 15 measured lines of elements past Ti too low by 0.4 to 2.8 eV, and in our runs it put the 3d lines of Ba and Cs about 5 eV below estimates that add r²SCAN's shift to the metal's measured line, so only differences between one element's crystals should be set against measurements."}, "notes": ["The hole leaves the supercell charged. The DFT code adds 0.70 eV for its periodic images, with the electrons' permittivity of 3.2 to 3.4 that it gives in r²SCAN.", "Counted from the valence band's top, an energy tells as much of that top as of the atom's charge, and a spectrum that is counted from the Fermi level would lie higher.", "The sites of Ba are numbered as the structure lists them, and a value without a site is the mean over its atoms.", "The energies are the calculation's own, with no measured line to set their scale. In the supercell, the DFT code's search for a lower state of the electrons was off. Satellites, vibrations and surfaces are left out.", "The remaining notes are on the crystal's structure and ground state.", "In our tests on thirteen oxides of pentavalent V, the gap in r²SCAN was from 13% narrower than the measured one to 30% wider, and more often wider."], "values": {"binding_energy_from_the_valence_band_top_eV": 772.97, "binding_energy_from_the_valence_band_top_by_site_eV": {"Ba1": 772.87, "Ba2": 773.02}, "counted_from": "the valence band's top"}, "structure": {"cell": {"a": 15.964, "b": 8.874, "c": 10.247, "beta": 111.58}, "sites": [["Ba", "4e", 0, 0.0998, 0.25], ["Ba", "8f", 0.2029, 0.1713, 0.6899], ["V", "8f", 0.0904, 0.1931, -0.0018], ["V", "8f", 0.1108, 0.4767, 0.3647], ["O", "4e", 0, 0.4227, 0.25], ["O", "8f", 0.0198, 0.1584, 0.5459], ["O", "8f", 0.1105, 0.3937, -0.0062], ["O", "8f", 0.1298, 0.0963, 0.8914], ["O", "8f", 0.1438, 0.138, 0.1659], ["O", "8f", 0.1619, 0.3184, 0.4356], ["O", "8f", 0.1669, 0.4516, 0.7729]], "relaxed_in": "r²SCAN", "starting_structure": "a measured one from the Crystallography Open Database"}, "ground_state": {"method": "r²SCAN", "program": "dft", "energy_above_hull_meV_per_atom": 2, "magnetic_order": "none"}, "notes_on_the_results": {"notes": ["The same calculation in plain r²SCAN gives a mean of 776.62 eV. Part of that difference is the core's own, and alike in all of the element's crystals."]}, "run_times": {"this_property": ["HSE06 single point (40 atoms, 9 k-points): 8.3 min on 16 vCPUs (Intel Xeon).", "r²SCAN DFPT permittivity and Born charges with their ground state (40 atoms, 18 k-points): 6.0 min on 16 vCPUs (AMD EPYC).", "pydefect, image-charge correction: 3 s on 4 vCPUs (AMD EPYC).", "HSE06 ΔSCF core-level binding energy from a ground state and a spin-polarised core-hole run, 2 runs (40 atoms, 9 k-points): 16 to 26 min each on 16 vCPUs.", "r²SCAN single point (40 atoms, 9 k-points): 25 s on 4 vCPUs (Intel Xeon).", "r²SCAN ΔSCF core-level binding energy from a ground state and a spin-polarised core-hole run, 2 runs (40 atoms, 9 k-points): 52 to 54 s each on 16 vCPUs (Intel Xeon).", "Together these used 16 vCPU-hours."]}}